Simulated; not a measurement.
{"formula": "TiCuAg", "space_group": "P4/nmm", "property": "plasma frequency and Fermi velocity", "method": {"name": "r²SCAN", "program": "The DFT code and BoltzTraP2 26.3.1", "known_error": "In our tests on 28 metals, its plasma frequencies missed the measured ones by 13% in the median and were mostly too high, most of all in the magnets Fe and FeSn, at 1.7 and 2.6 times the measured."}, "notes": ["BoltzTraP2 interpolated the bands from 510 irreducible k-points. The sums over the Fermi surface are at 300 K, without spin–orbit coupling. The plasma frequency is Drude's, unscreened. All electrons are taken to have one mean free path λ, which isn't calculated. Correlations that make electrons heavier are left out."], "values": {"plasma_frequency_eV": 3.78, "rms_fermi_velocity_1e5_m_per_s": 5.25, "resistivity_times_mean_free_path_1e-16_ohm_m2": 19.6, "lowest_plasma_frequency_eV": 3.07, "highest_plasma_frequency_eV": 4.09, "resistivity_times_mean_free_path_along_best_axis_1e-16_ohm_m2": 16.8, "resistivity_times_mean_free_path_along_worst_axis_1e-16_ohm_m2": 29.8}, "structure": {"origin_choice": 2, "cell": {"a": 2.939, "c": 10.625}, "sites": [["Ti", "2c", 0.25, 0.25, 0.0881], ["Cu", "2c", 0.25, 0.25, 0.757], ["Ag", "2c", 0.25, 0.25, 0.4041]], "relaxed_in": "r²SCAN", "starting_structure": "a calculated one from the Alexandria database"}, "ground_state": {"method": "r²SCAN", "program": "dft", "energy_above_hull_meV_per_atom": 69, "magnetic_order": "none"}, "notes_on_the_results": {"notes": ["The plasma frequency is 4.09 eV in the ab plane and 3.07 along c, with a root mean square of 3.78. On their own k-mesh, these sums have 0.30 states per eV and atom at the Fermi level.", "The resistivity times λ is 16.8 × 10⁻¹⁶ Ω m² in the ab plane and 29.8 along c, with a harmonic mean of 19.6."]}, "run_times": {"this_property": ["r²SCAN single point with band energies, 4 runs (6 atoms, 484 k-points): from 15 s (bands at 84 k-points) to 25 s (bands at 320 k-points) on 4 vCPUs (AMD EPYC), summing to 78 s.", "r²SCAN single point with band energies (6 atoms, 484 k-points, bands at 510 k-points): 8 s on 16 vCPUs (AMD EPYC).", "BoltzTraP2, band interpolation and Boltzmann transport, 3 runs (6 atoms, 4 bands): from 6 s (84 irreducible k-points) to 8 s (510 irreducible k-points) on 4 vCPUs (AMD EPYC), summing to 20 s.", "Together these used 8.7 vCPU-minutes."]}}